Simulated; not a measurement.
{"formula": "Au6Zn8In", "space_group": "R-3", "property": "optical response and colour of a metal", "method": {"name": "r²SCAN", "program": "dft", "known_error": "In our tests on 21 metals, its reflectance near 633 nm missed the measured one by 4 percentage points in the median, but by 19 to 28 in copper, TiN and AuAl₂, and in an earlier test by 38 in VN."}, "notes": ["The spectrum is that of independent particles, without local fields or spin–orbit coupling. The free electrons' damping isn't calculated, but taken as 0.1 eV. The transitions between bands are smeared by 0.1 eV, and their lifetimes, which would smooth peaks and dips, are left out.", "A reflectance is a flat surface's at normal incidence, and the colour is that of its mirror reflection in daylight. They and ε are means over polarisations. The film is free-standing and has that mean ε, and the sunlight is AM1.5G. The sphere is far smaller than the wavelength, and a value for a range is a mean over photon energy. The dip is the lowest clear local minimum from 390 to 750 nm, and its place is only rough.", "r²SCAN puts the filled d bands of Au too high, so any transitions from them begin too low, in a true metal by some tenths of an eV.", "The lowest plasmon is taken as the first energy at which ε₁ rises through zero with an ε₂ under 2, or under 5 if that zero is sharp. The strongest peak of energy loss can lie far higher. Over 8 eV ε₁ often grazes zero, so the plasmon can be many eV wide, and another zero could have counted. Its energy hasn't been tested against measurement."], "structure": {"cell": {"a": 7.584, "c": 16.07}, "sites": [["Au", "18f", 0.0004, 0.3461, 0.9428], ["Zn", "6c", 0, 0, 0.3338], ["Zn", "18f", 0.0009, 0.6705, 0.8819], ["In", "3a", 0, 0, 0]], "relaxed_in": "r²SCAN", "starting_structure": "a calculated one from the Alexandria database"}, "values": {"unscreened_plasma_energy_of_free_electrons_eV": 6.36, "least_unscreened_plasma_energy_over_polarisations_eV": 6.14, "polarisation_of_plasmon_and_onset": "none, as they are those of the mean ε", "lowest_plasmon_eV": 10.67, "interband_onset_eV": null, "reflectance_percent": {"450 nm": 62, "550 nm": 63, "633 nm": 69, "650 nm": 69}, "permittivity_at_633_nm": {"ε1": -13, "ε2": 20}, "dip_in_reflectance": {"wavelength_nm": 510, "reflectance_percent": 60}, "interband_ε2": {"0.5 eV": 54, "0.75 eV": 33, "1 eV": 21, "1.25 eV": 16, "1.5 eV": 17, "2 eV": 18, "3 eV": 12, "5 eV": 3.7}, "plasmonic_quality_−ε1/ε2_at_633_nm": 0.65, "colour_CIELAB": {"L*": 84, "a*": 5, "b*": 2, "C*": 5}, "sunlight_absorbed_by_an_opaque_piece_percent": 29, "daylight_through_a_10_nm_film_percent": 25, "width_of_hyperbolic_range_eV": 0.0, "absorption_of_a_small_sphere_in_water_um2_per_um3": {"400 to 700 nm": 15, "700 to 1350 nm": 4.5}, "mean_interband_ε2_from_800_to_2500_nm": 25}, "ground_state": {"method": "r²SCAN", "program": "dft", "energy_above_hull_meV_per_atom": 22, "magnetic_order": "none"}, "notes_on_the_results": {"notes": ["The free electrons' plasma energy is 6.36 eV (6.5 across c and 6.1 along c). The mean ε₁ first rises through zero at 7.50 eV, but with an ε₂ of 2.4 that is too damped to count as a plasmon. With such a loss a zero counts only if its width is under a fifth of its energy, and this one's width is more than that energy. The lowest zero that is sharp, or has little loss, is the plasmon at 10.67 eV.", "Up to 8 eV, the mean ε₂ of the transitions between bands has a local peak of 25 at 1.8 eV. It is already over 1 at 0.3 eV, the lowest energy that is looked at, so no onset is given. A clear window, in which it stays under 1 just above the plasmon, is looked for only where the plasmon lies under 5 eV.", "At 633 nm, depending on the polarisation, it reflects 70% across c and 66% along c, a contrast of 4 points.", "The absorption of a small sphere of it in water has no strong, clear peak between 0.5 and 5 eV, but rises to 142 μm² per μm³ by 5 eV. The sphere's plasmon needs ε₁ near −3.5 and a small ε₂.", "From 7.28 eV to 7.72 eV, ε₁ is negative for one polarisation and positive for another, and that is the widest of several such stretches. But to count as hyperbolic it has to be larger in size than ε₂ in both, and no such range is 0.05 eV wide. Within that stretch it comes nearest at 7.45 eV, where ε is −0.11 + 2.3i across c and 0.12 + 2.5i along c."]}, "run_times": {"this_property": ["r²SCAN single point with independent-particle optics (15 atoms, 324 k-points, 192 bands, k·p interpolation between the k-points): 63 s on 16 vCPUs (AMD EPYC)."]}}